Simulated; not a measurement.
{"formula": "Na5LuW4O16", "space_group": "I4_1/a", "property": "Bader charges", "method": {"name": "r²SCAN, with Bader's analysis of the density", "program": "our DFT code", "known_error": "In our tests on over 100 crystals, our DFT code's and VASP's mean charges of an element differed by 0.01 e in the median, and by about 0.3 e at most, in perchlorates, where our DFT code's match a calculation with all the electrons."}, "notes": ["Sites are numbered by element in the order of the structure's list, and are given only where an element's atoms differ by 0.05 e or more.", "A Bader charge is not an oxidation state: in a salt it's usually smaller, and in an alloy it also counts how the atoms share the space.", "Our own script averages the atoms' charges, and gives any maximum of the density on a bond between two like atoms of a non-metal or metalloid to those atoms.", "The values leave out spin–orbit coupling.", "The remaining notes are on the crystal's structure and ground state.", "In a wide-gap oxide of Ti, V, Nb, Ta, Mo or W, the gap in r²SCAN is typically 0 to 15% below the measured edge of absorption, by our tests."], "values": {"mean_charges_e": {"Na": 0.9, "Lu": 2.31, "W": 2.97, "O": -1.17}, "charges_of_unlike_sites_e": {"O1": -1.16, "O2": -1.18, "O3": -1.21, "O4": -1.12}, "mean_basin_volumes_Å3": {"Na": 8.8, "Lu": 11.5, "W": 10.6, "O": 16.4}}, "structure": {"origin_choice": 2, "cell": {"a": 11.376, "c": 11.202}, "sites": [["Na", "4a", 0, 0.25, 0.125], ["Na", "16f", 0.119, 0.0441, 0.8457], ["Lu", "4b", 0, 0.25, 0.625], ["W", "16f", 0.0915, 0.0665, 0.3665], ["O", "16f", 0.0315, 0.3975, 0.2757], ["O", "16f", 0.0604, 0.3635, 0.786], ["O", "16f", 0.0791, 0.4261, 0.557], ["O", "16f", 0.1837, 0.4644, 0.9785]], "relaxed_in": "r²SCAN", "starting_structure": "a calculated one from the Materials Project"}, "ground_state": {"method": "r²SCAN", "program": "our DFT code", "energy_above_hull_meV_per_atom": 0, "magnetic_order": "none"}, "run_times": {"this_property": ["Our DFT code, r²SCAN single point with Bader charges (52 atoms, 4×4×4 k-mesh): 36 s on 16 vCPUs (AMD EPYC)."]}}